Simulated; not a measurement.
{"fragment": "Al(CH2CHCH2)(N(CH3)2)", "formula": "AlC5H11N", "face": "NiAl(100)", "about": "Part of a network of reactions for the thermal atomic layer deposition of NiAl on itself. The slab was cut from the crystal at rev-vdW-DF2's lattice (a = 2.881 Å), and is 8.6 Å thick, with its lowest 57% of atoms held and Al outermost. In rev-vdW-DF2 its surface energy is 26% above that of the lowest face that was tried, (110), at chemical potentials midway between those of the film's equilibria with its two neighbouring solids. In rev-vdW-DF2's tests of this slab with Cl, CO and an adatom, a finer k-mesh than the energies' moved an energy of adsorption by up to 0.02 eV (1.4%), a wider cell (where the site was the same) by 0.007 eV (0.4%), and more held layers by 0.03 eV (1.9%), where the percentages are of those energies' mean size.", "method": "Plane-wave PAW DFT. rev-vdW-DF2 made the structures and vibrations, from starts that learned potentials proposed, and r²SCAN+rVV10, optB88-vdW and RPBE are single points on those structures. optB88-vdW is close kin to rev-vdW-DF2, so their agreement shows little, and RPBE has no dispersion, so it binds large fragments too weakly. A star marks what is adsorbed. Each fragment is alone in its cell on a clean face, where a film that grows is crowded and rough. Energies are electronic, with no zero-point energy unless they say so. The slab is Al48Ni36, with its lowest 48 atoms held, in a cell of 1.00 nm² by 25 Å, with a dipole correction. Its k-mesh is 2×2 shifted for structures and 3×3 shifted for energies, which are extrapolated from a Gaussian smearing of 0.2 eV. Each energy had a search for lower electronic states. rev-vdW-DF2's also tested for a magnet, and the other methods have spin only where it found one. Free molecules and solids were relaxed in rev-vdW-DF2 too, in cells and meshes of their own, and each method has one cutoff for them and the slab. Atoms count as bonded within 1.22 times the sum of their covalent radii plus 0.1 Å, and hollows of different stacking aren't told apart. Wavenumbers are with the slab held still, so by the reduced mass the stretch of a bond to one of its atoms is too low, by up to about half where that atom is much the lighter.", "search": "The learned potential PET-MAD relaxed 112 starts, which were made by docking it at random sites. It then tried 96 changes to the lowest. Another learned potential relaxed 144 more starts. DFT relaxed 4 of the proposed structures.", "known_errors": ["Against 9 binding energies of H, O and small molecules on Ru, Rh and Ir, derived from measurements, the mean absolute error was 0.33 eV (29% of the mean size) in rev-vdW-DF2, 0.49 (43%) in r²SCAN+rVV10, 0.33 (29%) in optB88-vdW and 0.29 (25%) in RPBE. In rev-vdW-DF2, all of them were too strong. RPBE's error is mostly that of NH₃ and two alkanes, which it binds too weakly or not at all. In rev-vdW-DF2, 7 differences between them of over 0.2 eV (0.61 on average) were 25% off, and 100% had the right sign. So rev-vdW-DF2 missed our pass mark (0.2 eV and 25%, with differences under 50% off and 85% right in sign). Trends between faces are barely tested. No measured case had a halogen, a precursor or a large ligand, or was on Mo or a compound.", "In all 26 whole reactions that were checked against tabulated enthalpies (of metal halides, carbonyls and RuO₄), all four methods put the way from the gaseous precursor to the film too far uphill, by a mean 1.6 to 1.9 eV a molecule (47% to 57% of the mean size). Their spread doesn't show this error, and how it's shared among the steps is unknown.", "A random 75 early fragments were searched again, about three times as hard and from another seed. In rev-vdW-DF2 that found a state over 0.1 eV lower (3% of a mean formation energy) in 6 of them, by at most 0.8 eV. The larger ones among them had had about 50 to 65 starts on PET-MAD, where later ones have 112."], "first_starts_that_became_something_else_on_PET-MAD": {"Al(N(CH3)2)* + CH2CHCH2*": 4}, "formation_energy_eV": {"reaction": "Al(solid) + 5 CH4(g) + NH3(g) → Al(CH2CHCH2)(N(CH3)2)* + 6 H2(g)", "rev-vdW-DF2": 2.06, "r²SCAN+rVV10": 2.53, "optB88-vdW": 1.8, "RPBE": 4.19, "range": "2.39 eV, 90% of their mean size (0.73 eV without RPBE)", "signs": "agree"}, "in_rev-vdW-DF2": {"bonded": "Al to 4 Al and 1 Ni; C to 1 Al (×2); N to 1 Al", "bonds_to_the_slab_Å": {"Al1–Al(s)": [2.68, 2.77, 2.77, 2.78], "Al1–Ni(s)": [2.94], "C5–Al(s)": [2.08], "C7–Al(s)": [2.03], "N14–Al(s)": [2.0]}, "own_bonds_Å": {"Al1–C2": 1.98, "C2–C5": 1.55, "C5–C7": 1.54, "Al1–N14": 1.98, "C10–N14": 1.48, "N14–C15": 1.48}, "bader_charge_e": -1.35, "bader_charges_e": {"Al1": 1.59, "C2": -0.66, "C5": -0.59, "C7": -0.64, "C10": 0.28, "N14": -1.52, "C15": 0.28}, "work_function_eV": {"clean": 4.22, "with_it": 3.85}, "d_band_centre_of_the_bonded_atoms_when_clean_eV": -1.98, "largest_move_of_a_slab_atom_Å": 0.25, "poses_and_their_eV_above_it_on_the_structures_mesh": [["Al to 4 Al and 1 Ni; C to 1 Al (×2); N to 1 Al", 0.0], ["Al to 4 Al and 1 Ni; C to 1 Al (×3); N to 1 Al", 0.13], ["Al to 4 Al; C to 1 Al (×2); N to 1 Al", 0.17], ["Al to 3 Al; C to 1 Al (×2); N to 1 Al", 0.17]], "structure_Å": "Al1 0.00 0.00 1.81; C2 1.51 0.02 3.09; H3 1.48 0.86 3.79; H4 1.61 -0.91 3.67; C5 2.63 0.16 2.03; H6 3.15 1.13 2.19; C7 3.69 -0.96 2.03; H8 3.19 -1.92 2.28; H9 4.46 -0.81 2.81; C10 -2.65 0.63 2.84; H11 -2.31 0.68 3.89; H12 -2.48 1.61 2.38; H13 -3.73 0.42 2.85; N14 -1.91 -0.42 2.12; C15 -2.11 -1.70 2.85; H16 -1.54 -2.51 2.38; H17 -1.76 -1.59 3.90; H18 -3.18 -1.97 2.87; Ni(s) -0.07 -0.04 -1.13; Al(s) -2.17 -0.48 0.13; Al(s) -0.36 2.07 0.14; Al(s) 2.10 0.39 0.04; Al(s) 0.47 -2.10 0.06; Al(s) 4.41 -1.23 0.14"}, "run_times": ["a search for a fragment's poses with the learned potential PET-MAD (102 atoms): 1,108 s on 16 vCPUs (AMD EPYC).", "relaxations with a learned potential, and not DFT (102 atoms): 41 s on one shared H100.", "rev-vdW-DF2 relaxation of a slab, 5 runs (84 to 102 atoms): 53 to 173 s each on 16 vCPUs (AMD EPYC, Intel Xeon).", "rev-vdW-DF2 single point on a slab, with a search for lower electronic states, 3 runs (84 to 102 atoms): 25 to 516 s each on 16 vCPUs (AMD EPYC, Intel Xeon).", "r²SCAN+rVV10 single point on a slab, with a search for lower electronic states, 2 runs (84 to 102 atoms): 176 to 214 s each on 16 vCPUs (AMD EPYC, Intel Xeon).", "optB88-vdW single point on a slab, with a search for lower electronic states, 2 runs (84 to 102 atoms): 37 to 45 s each on 16 vCPUs (AMD EPYC).", "RPBE single point on a slab, with a search for lower electronic states, 2 runs (84 to 102 atoms): 34 to 58 s each on 16 vCPUs (AMD EPYC, Intel Xeon).", "rev-vdW-DF2 force constants of an adsorbate by finite differences in the DFT code, 3 runs (102 atoms): 577 to 968 s each on 16 vCPUs (AMD EPYC, Intel Xeon)."]}